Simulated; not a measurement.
{"formula": "KInZrCl6", "space_group": "P-31c", "property": "orbital make-up of the electronic states", "method": {"name": "r²SCAN+rVV10, with Löwdin's projections of the states", "program": "our DFT code", "known_error": "In our tests on 61 crystals, our DFT code and VASP agreed within 0.05 eV on a centre and 1 point on a share nine times in ten, but another choice of orbitals often changes a share by 10 to 60% of itself, and typically moves a centre by 0.1 eV, or by 0.3 for an early metal's d and 0.7 for a metal's p."}, "notes": ["Our DFT code projects the states on free atoms' orbitals, made orthogonal by Löwdin's method, and our own script averages over energy, so counts and shares are approximate.", "A shell's centre is the mean energy of the middle 80% of its filled states, over all its element's atoms, and its marks are the means around their 10% and 90% points. Its count includes its share of the bonds, so a formally empty shell has one too.", "Energies are from the valence-band top, and states are counted down to −17 eV. A shell may have gaps between its marks, so its centre is a mean and needn't be a level. Weight in a distant band can pull a mark far out, and the centre too.", "The shares of the highest filled and the lowest empty state are means over any states that are degenerate with them. Those within 0.3 eV can differ, since a flatter band nearby can outweigh that state.", "The rest of the states lies in shells that aren't named, such as most elements' outer s, or in no orbital, as between the atoms. Most metals' empty p shells aren't projected on, so their neighbours' counts and shares take in part of that weight.", "These states are calculated without spin–orbit coupling, which would split In 5p.", "The remaining notes are on the crystal's structure and ground state.", "The gap of a halide in r²SCAN+rVV10 is typically 25 to 35% too narrow, by our tests."], "structure": {"cell": {"a": 7.502, "c": 11.479}, "sites": [["K", "2c", "1/3", "2/3", 0.25], ["In", "2b", 0, 0, 0], ["Zr", "2d", "2/3", "1/3", 0.25], ["Cl", "12i", 0.0619, 0.3973, 0.626]], "relaxed_in": "r²SCAN+rVV10", "starting_structure": "a calculated one from the Alexandria database"}, "values": {"filled_shells": {"K 3p": {"electrons_per_atom": 6.0, "centre_eV": -12.56, "lower_mark_eV": -12.6, "upper_mark_eV": -12.5}, "In 5s": {"electrons_per_atom": 1.9, "centre_eV": -1.93, "lower_mark_eV": -4.7, "upper_mark_eV": -0.3}, "In 5p": {"electrons_per_atom": 0.7, "centre_eV": null, "lower_mark_eV": null, "upper_mark_eV": -2.2}, "Zr 4d": {"electrons_per_atom": 2.4, "centre_eV": null, "lower_mark_eV": null, "upper_mark_eV": -2.7}, "Cl 3p": {"electrons_per_atom": 5.5, "centre_eV": -2.76, "lower_mark_eV": -4.1, "upper_mark_eV": -1.7}}, "shares_within_0.3_eV_of_the_valence_band_top_percent": {"In 5s": 51, "Cl 3p": 44, "Zr 4d": 2, "the rest": 3}, "shares_within_0.3_eV_of_the_conduction_band_bottom_percent": {"Zr 4d": 75, "Cl 3p": 14, "In 5p": 6, "the rest": 4}, "shares_of_the_highest_filled_state_percent": {"In 5s": 50, "Cl 3p": 48, "the rest": 2}, "shares_of_the_lowest_empty_state_percent": {"Zr 4d": 72, "In 5p": 16, "Cl 3p": 8, "the rest": 4}}, "ground_state": {"method": "r²SCAN+rVV10", "program": "our DFT code", "energy_above_hull_meV_per_atom": 53, "magnetic_order": "none"}, "notes_on_the_results": {"notes": ["Part of In 5p lies far down, among the s bands, which pull its lower mark down to −15.0 eV, and can pull its centre too, which comes out at −5.73 eV, so neither is given as a value.", "Part of Zr 4d lies far down, among the s bands, which pull its lower mark down to −13.0 eV, and can pull its centre too, which comes out at −4.40 eV, so neither is given as a value.", "The highest energy at which K 3p holds most of the states is −12.51 eV, and the next band begins 7.60 eV above that."]}, "run_times": {"this_property": ["Our DFT code, r²SCAN+rVV10 single point with density of states (18 atoms, 48 k-points, 405-point k-mesh for the density of states): 17 s on 16 vCPUs (AMD EPYC)."]}}